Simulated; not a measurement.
{"material": "amorphous Hf₀.₉Y₀.₁O₁.₉₅ on 4H-SiC", "family": "amorphous insulators on GaN and silicon carbide", "design": {"channel": "4H-SiC", "host": "Hf", "guest": "Y", "share": 0.1, "nitrogen": 0}, "what": "one periodic stack of amorphous Hf₀.₉Y₀.₁O₁.₉₅ and 4H-SiC(0001), with two interfaces", "formula": "Hf32Y4C120H24O82Si120", "method": "Quenched from the melt with the learned potential PET-MAD, and partly relaxed in r²SCAN with the channel's inner planes held. The barriers use this stack's line-up, HSE06 edges for the channel, and dielectric-dependent PBE0 edges for the vibrating glass. The channel is two mirrored halves, whose backs are capped with hydrogen and face each other across a gap.", "check_against_measurements": {"summary": "Barriers for holes were compared with 18 photoemission values from three groups, mostly of simple oxides on GaN. A change of insulator within one group's values was 0.63 eV off, against 1.03 eV for predicting no change, but among the metal oxides alone it was hardly better than predicting no change. Barriers for electrons failed the same check (1.6 eV off, no better than no change), and oxynitrides, the interface's own dipole and the other properties are unchecked.", "properties": {"barrier for holes": {"bar": "missed, with an error in a change of 0.63 eV, where 0.5 was allowed and predicting no change gives 1.03", "least_change_taken_as_resolved": "0.65 eV"}}, "failed": {"barrier for electrons": "an error in a change of 1.63 eV, against a bar of 0.50 and 1.60 for predicting no change"}}, "known_limit": "Against 12 measured cases on GaN and SiC, ten of this method's conduction edges were within about 0.8 eV, as often high as low. MgO's was about 3 eV too low, and that of an oxide of Al and Ti 1.5 eV too high. So a change in the barrier for electrons between insulators was no better than predicting none.", "caveats": ["By our own rule, a cell is partly crystallised if its cations' strongest Bragg peak is over half a perfect crystal's. Glassy ones have 0.15 to 0.4 of it, and some lie between.", "The hybrid's gaps of these glasses can miss those of real films by about 2 eV either way. Silica's is 9.9 eV against a measured 8.9 (Afanas'ev and Stesmans, 2000), and MgO's barriers on GaN are 2.3 eV for holes and 0.1 for electrons, against a measured 1.2 and 2.8 (Supardan and colleagues, 2019)."], "against_photoemission": "This very pair wasn't compared. In the check's HfO₂ on 4H-SiC, the insulator's conduction edge over the channel's valence edge is 0.23 eV above one group's measured value, and the barrier for holes is 0.57 eV above one group's measured value. This design may miss by another amount.", "quench_ps": 13.8, "partly_crystallised": false, "strongest_bragg_peak_of_the_cations": 0.334, "barriers_ev": {"electrons": 1.032, "holes": 2.0}, "r2scan_gap_at_one_k_point_ev": 2.202, "largest_force_left_ev_angstrom": 0.063, "structure_from_learned_potential": {"lattice_angstrom": [[9.228, 5.328, 0.0], [-9.228, 5.328, 0.0], [0.0, 0.0, 45.726]], "sites_fractional": [["Si", 0.9979, 0.4981, 0.5997], ["Si", 0.1629, 0.8304, 0.5998], ["Si", 0.9997, 0.9967, 0.6009], ["Si", 0.1608, 0.3301, 0.6005], ["Si", 0.3305, 0.6688, 0.5991], ["Si", 0.3386, 0.1648, 0.5998], ["Si", 0.4904, 0.4942, 0.601], ["Si", 0.6673, 0.8298, 0.5974], ["Si", 0.4986, 0.9976, 0.5974], ["Si", 0.6653, 0.3349, 0.5975], ["Si", 0.8313, 0.6638, 0.5988], ["Si", 0.8297, 0.1647, 0.5986], ["C", 0.1636, 0.6652, 0.5857], ["C", 0.3309, 0.9958, 0.5854], ["C", 0.1676, 0.1651, 0.5876], ["C", 0.3273, 0.4989, 0.5865], ["C", 0.4998, 0.8314, 0.5851], ["C", 0.4976, 0.3337, 0.5852], ["C", 0.6614, 0.6601, 0.5858], ["C", 0.8344, 0.9991, 0.5859], ["C", 0.6643, 0.1654, 0.5847], ["C", 0.834, 0.4996, 0.5852], ["C", 0.9985, 0.8323, 0.5856], ["C", 0.9971, 0.3313, 0.5856], ["Si", 0.1659, 0.6663, 0.5443], ["Si", 0.3325, 0.9992, 0.5442], ["Si", 0.1668, 0.1663, 0.5451], ["Si", 0.3321, 0.4996, 0.5448], ["Si", 0.4997, 0.8327, 0.5438], ["Si", 0.4992, 0.3337, 0.5442], ["Si", 0.6653, 0.6648, 0.5444], ["Si", 0.8341, 0.0, 0.5443], ["Si", 0.6663, 0.1664, 0.5438], ["Si", 0.8339, 0.5002, 0.5441], ["Si", 0.0, 0.8335, 0.5444], ["Si", 0.9998, 0.3333, 0.5444], ["C", 0.1667, 0.5, 0.5306], ["C", 0.3333, 0.8333, 0.5306], ["C", 0.1667, 1.0, 0.5306], ["C", 0.3333, 0.3333, 0.5306], ["C", 0.5, 0.6667, 0.5306], ["C", 0.5, 0.1667, 0.5306], ["C", 0.6667, 0.5, 0.5306], ["C", 0.8333, 0.8333, 0.5306], ["C", 0.6667, 1.0, 0.5306], ["C", 0.8333, 0.3333, 0.5306], ["C", 0.0, 0.6667, 0.5306], ["C", 0.0, 0.1667, 0.5306], ["Si", 0.1667, 0.5, 0.4892], ["Si", 0.3333, 0.8333, 0.4892], ["Si", 0.1667, 1.0, 0.4892], ["Si", 0.3333, 0.3333, 0.4892], ["Si", 0.5, 0.6667, 0.4892], ["Si", 0.5, 0.1667, 0.4892], ["Si", 0.6667, 0.5, 0.4892], ["Si", 0.8333, 0.8333, 0.4892], ["Si", 0.6667, 1.0, 0.4892], ["Si", 0.8333, 0.3333, 0.4892], ["Si", 0.0, 0.6667, 0.4892], ["Si", 0.0, 0.1667, 0.4892], ["C", 0.1667, 0.6667, 0.4754], ["C", 0.3333, 0.0, 0.4754], ["C", 0.1667, 0.1667, 0.4754], ["C", 0.3333, 0.5, 0.4754], ["C", 0.5, 0.8333, 0.4754], ["C", 0.5, 0.3333, 0.4754], ["C", 0.6667, 0.6667, 0.4754], ["C", 0.8333, 0.0, 0.4754], ["C", 0.6667, 0.1667, 0.4754], ["C", 0.8333, 0.5, 0.4754], ["C", 0.0, 0.8333, 0.4754], ["C", 0.0, 0.3333, 0.4754], ["Si", 0.1667, 0.6667, 0.4341], ["Si", 0.3333, 0.0, 0.4341], ["Si", 0.1667, 0.1667, 0.4341], ["Si", 0.3333, 0.5, 0.4341], ["Si", 0.5, 0.8333, 0.4341], ["Si", 0.5, 0.3333, 0.4341], ["Si", 0.6667, 0.6667, 0.4341], ["Si", 0.8333, 0.0, 0.4341], ["Si", 0.6667, 0.1667, 0.4341], ["Si", 0.8333, 0.5, 0.4341], ["Si", 0.0, 0.8333, 0.4341], ["Si", 0.0, 0.3333, 0.4341], ["C", 1.0, 0.5, 0.4205], ["C", 0.1667, 0.8333, 0.4205], ["C", 0.0, 0.0, 0.4205], ["C", 0.1667, 0.3333, 0.4205], ["C", 0.3333, 0.6667, 0.4205], ["C", 0.3333, 0.1667, 0.4205], ["C", 0.5, 0.5, 0.4205], ["C", 0.6667, 0.8333, 0.4205], ["C", 0.5, 1.0, 0.4205], ["C", 0.6667, 0.3333, 0.4205], ["C", 0.8333, 0.6667, 0.4205], ["C", 0.8333, 0.1667, 0.4205], ["Si", 1.0, 0.5, 0.3791], ["Si", 0.1667, 0.8333, 0.3791], ["Si", 0.0, 0.0, 0.3791], ["Si", 0.1667, 0.3333, 0.3791], ["Si", 0.3333, 0.6667, 0.3791], ["Si", 0.3333, 0.1667, 0.3791], ["Si", 0.5, 0.5, 0.3791], ["Si", 0.6667, 0.8333, 0.3791], ["Si", 0.5, 1.0, 0.3791], ["Si", 0.6667, 0.3333, 0.3791], ["Si", 0.8333, 0.6667, 0.3791], ["Si", 0.8333, 0.1667, 0.3791], ["C", 0.1667, 0.6667, 0.3653], ["C", 0.3333, 0.0, 0.3653], ["C", 0.1667, 0.1667, 0.3653], ["C", 0.3333, 0.5, 0.3653], ["C", 0.5, 0.8333, 0.3653], ["C", 0.5, 0.3333, 0.3653], ["C", 0.6667, 0.6667, 0.3653], ["C", 0.8333, 0.0, 0.3653], ["C", 0.6667, 0.1667, 0.3653], ["C", 0.8333, 0.5, 0.3653], ["C", 0.0, 0.8333, 0.3653], ["C", 0.0, 0.3333, 0.3653], ["H", 0.1667, 0.6667, 0.3419], ["H", 0.3333, 0.0, 0.3419], ["H", 0.1667, 0.1667, 0.3419], ["H", 0.3333, 0.5, 0.3419], ["H", 0.5, 0.8333, 0.3419], ["H", 0.5, 0.3333, 0.3419], ["H", 0.6667, 0.6667, 0.3419], ["H", 0.8333, 0.0, 0.3419], ["H", 0.6667, 0.1667, 0.3419], ["H", 0.8333, 0.5, 0.3419], ["H", 0.0, 0.8333, 0.3419], ["H", 0.0, 0.3333, 0.3419], ["Si", 0.0003, 0.502, 0.9994], ["Si", 0.1681, 0.8337, 0.9984], ["Si", 0.0061, 0.005, 0.9975], ["Si", 0.1695, 0.3357, 0.9989], ["Si", 0.3294, 0.6672, 0.0009], ["Si", 0.3335, 0.1689, 0.9983], ["Si", 0.5001, 0.503, 0.0], ["Si", 0.6674, 0.8354, 0.0079], ["Si", 0.5033, 0.0055, 0.9991], ["Si", 0.6681, 0.3383, 0.0007], ["Si", 0.8374, 0.6706, 0.0], ["Si", 0.8316, 0.1702, 0.9977], ["C", 0.1656, 0.6682, 0.0144], ["C", 0.3347, 0.002, 0.0125], ["C", 0.1678, 0.1692, 0.0134], ["C", 0.3338, 0.5019, 0.0138], ["C", 0.4997, 0.8356, 0.0135], ["C", 0.4995, 0.3361, 0.0133], ["C", 0.6681, 0.6681, 0.0143], ["C", 0.8361, 0.0034, 0.012], ["C", 0.6682, 0.17, 0.014], ["C", 0.8349, 0.5036, 0.014], ["C", 0.0027, 0.838, 0.0127], ["C", 0.0006, 0.3335, 0.0123], ["Si", 0.1658, 0.6667, 0.0551], ["Si", 0.3334, 0.0007, 0.0542], ["Si", 0.1671, 0.167, 0.0545], ["Si", 0.3325, 0.4993, 0.055], ["Si", 0.4992, 0.8339, 0.0557], ["Si", 0.4991, 0.3331, 0.0547], ["Si", 0.6669, 0.666, 0.056], ["Si", 0.8351, 0.0017, 0.0551], ["Si", 0.6671, 0.1678, 0.0548], ["Si", 0.8341, 0.5007, 0.055], ["Si", 0.0014, 0.8346, 0.0544], ["Si", 0.0, 0.3334, 0.0542], ["C", 0.1667, 0.5, 0.0687], ["C", 0.3333, 0.8333, 0.0687], ["C", 0.1667, 1.0, 0.0687], ["C", 0.3333, 0.3333, 0.0687], ["C", 0.5, 0.6667, 0.0687], ["C", 0.5, 0.1667, 0.0687], ["C", 0.6667, 0.5, 0.0687], ["C", 0.8333, 0.8333, 0.0687], ["C", 0.6667, 1.0, 0.0687], ["C", 0.8333, 0.3333, 0.0687], ["C", 0.0, 0.6667, 0.0687], ["C", 0.0, 0.1667, 0.0687], ["Si", 0.1667, 0.5, 0.1101], ["Si", 0.3333, 0.8333, 0.1101], ["Si", 0.1667, 1.0, 0.1101], ["Si", 0.3333, 0.3333, 0.1101], ["Si", 0.5, 0.6667, 0.1101], ["Si", 0.5, 0.1667, 0.1101], ["Si", 0.6667, 0.5, 0.1101], ["Si", 0.8333, 0.8333, 0.1101], ["Si", 0.6667, 1.0, 0.1101], ["Si", 0.8333, 0.3333, 0.1101], ["Si", 0.0, 0.6667, 0.1101], ["Si", 0.0, 0.1667, 0.1101], ["C", 0.1667, 0.6667, 0.1239], ["C", 0.3333, 0.0, 0.1239], ["C", 0.1667, 0.1667, 0.1239], ["C", 0.3333, 0.5, 0.1239], ["C", 0.5, 0.8333, 0.1239], ["C", 0.5, 0.3333, 0.1239], ["C", 0.6667, 0.6667, 0.1239], ["C", 0.8333, 0.0, 0.1239], ["C", 0.6667, 0.1667, 0.1239], ["C", 0.8333, 0.5, 0.1239], ["C", 0.0, 0.8333, 0.1239], ["C", 0.0, 0.3333, 0.1239], ["Si", 0.1667, 0.6667, 0.1652], ["Si", 0.3333, 0.0, 0.1652], ["Si", 0.1667, 0.1667, 0.1652], ["Si", 0.3333, 0.5, 0.1652], ["Si", 0.5, 0.8333, 0.1652], ["Si", 0.5, 0.3333, 0.1652], ["Si", 0.6667, 0.6667, 0.1652], ["Si", 0.8333, 0.0, 0.1652], ["Si", 0.6667, 0.1667, 0.1652], ["Si", 0.8333, 0.5, 0.1652], ["Si", 0.0, 0.8333, 0.1652], ["Si", 0.0, 0.3333, 0.1652], ["C", 1.0, 0.5, 0.1788], ["C", 0.1667, 0.8333, 0.1788], ["C", 0.0, 0.0, 0.1788], ["C", 0.1667, 0.3333, 0.1788], ["C", 0.3333, 0.6667, 0.1788], ["C", 0.3333, 0.1667, 0.1788], ["C", 0.5, 0.5, 0.1788], ["C", 0.6667, 0.8333, 0.1788], ["C", 0.5, 1.0, 0.1788], ["C", 0.6667, 0.3333, 0.1788], ["C", 0.8333, 0.6667, 0.1788], ["C", 0.8333, 0.1667, 0.1788], ["Si", 1.0, 0.5, 0.2203], ["Si", 0.1667, 0.8333, 0.2203], ["Si", 0.0, 0.0, 0.2203], ["Si", 0.1667, 0.3333, 0.2203], ["Si", 0.3333, 0.6667, 0.2203], ["Si", 0.3333, 0.1667, 0.2203], ["Si", 0.5, 0.5, 0.2203], ["Si", 0.6667, 0.8333, 0.2203], ["Si", 0.5, 1.0, 0.2203], ["Si", 0.6667, 0.3333, 0.2203], ["Si", 0.8333, 0.6667, 0.2203], ["Si", 0.8333, 0.1667, 0.2203], ["C", 0.1667, 0.6667, 0.234], ["C", 0.3333, 0.0, 0.234], ["C", 0.1667, 0.1667, 0.234], ["C", 0.3333, 0.5, 0.234], ["C", 0.5, 0.8333, 0.234], ["C", 0.5, 0.3333, 0.234], ["C", 0.6667, 0.6667, 0.234], ["C", 0.8333, 0.0, 0.234], ["C", 0.6667, 0.1667, 0.234], ["C", 0.8333, 0.5, 0.234], ["C", 0.0, 0.8333, 0.234], ["C", 0.0, 0.3333, 0.234], ["H", 0.1667, 0.6667, 0.2574], ["H", 0.3333, 0.0, 0.2574], ["H", 0.1667, 0.1667, 0.2574], ["H", 0.3333, 0.5, 0.2574], ["H", 0.5, 0.8333, 0.2574], ["H", 0.5, 0.3333, 0.2574], ["H", 0.6667, 0.6667, 0.2574], ["H", 0.8333, 0.0, 0.2574], ["H", 0.6667, 0.1667, 0.2574], ["H", 0.8333, 0.5, 0.2574], ["H", 0.0, 0.8333, 0.2574], ["H", 0.0, 0.3333, 0.2574], ["O", 0.1894, 0.3436, 0.9625], ["Hf", 0.1067, 0.6585, 0.9337], ["O", 0.6151, 0.375, 0.7337], ["O", 0.7792, 0.322, 0.681], ["O", 0.4567, 0.4775, 0.6363], ["O", 0.7862, 0.6711, 0.8028], ["O", 0.6039, 0.0273, 0.6851], ["O", 0.5099, 0.5248, 0.9645], ["O", 0.569, 0.7444, 0.8478], ["O", 0.192, 0.4417, 0.7972], ["O", 0.0057, 0.6317, 0.6949], ["O", 0.2497, 0.8787, 0.7687], ["Hf", 0.9309, 0.239, 0.873], ["Hf", 0.3401, 0.5365, 0.9358], ["O", 0.1639, 0.8249, 0.9004], ["O", 0.5376, 0.673, 0.9187], ["O", 0.054, 0.2036, 0.9011], ["O", 0.9157, 0.2001, 0.8248], ["Hf", 0.5726, 0.1771, 0.6611], ["Hf", 0.101, 0.512, 0.8299], ["O", 0.2203, 0.6505, 0.7424], ["Hf", 0.0715, 0.4644, 0.7616], ["O", 0.7886, 0.9494, 0.7969], ["Hf", 0.8323, 0.8141, 0.7709], ["O", 0.5182, 0.0113, 0.9638], ["O", 0.4355, 0.4468, 0.7056], ["Hf", 0.2472, 0.2903, 0.873], ["Hf", 0.8022, 0.4825, 0.707], ["Hf", 0.8468, 0.8073, 0.664], ["O", 0.2017, 0.2336, 0.6921], ["O", 0.9261, 0.5922, 0.9084], ["O", 0.7096, 0.2844, 0.7939], ["Hf", 0.0659, 0.1508, 0.7296], ["O", 0.7079, 0.8535, 0.6872], ["O", 0.3352, 0.6932, 0.6353], ["O", 0.4415, 0.7517, 0.7932], ["O", 0.1996, 0.0454, 0.7275], ["O", 0.0013, 0.5071, 0.9642], ["O", 0.6531, 0.651, 0.7522], ["Hf", 0.9489, 0.0164, 0.8281], ["O", 0.632, 0.4393, 0.9102], ["O", 0.5033, 0.1268, 0.911], ["O", 0.1401, 0.395, 0.8607], ["O", 0.008, 0.8766, 0.6918], ["Hf", 0.1192, 0.8208, 0.7266], ["O", 0.2647, 0.8524, 0.6908], ["O", 0.3607, 0.1556, 0.635], ["O", 0.3307, 0.1356, 0.7957], ["O", 0.8149, 0.7898, 0.9066], ["O", 0.8432, 0.0155, 0.8654], ["Hf", 0.7619, 0.4202, 0.8819], ["Hf", 0.4074, 0.8225, 0.7585], ["O", 0.816, 0.1648, 0.9624], ["Hf", 0.5251, 0.2025, 0.8175], ["O", 0.0365, 0.8876, 0.845], ["O", 0.4381, 0.1795, 0.6901], ["Hf", 0.962, 0.7724, 0.8832], ["Hf", 0.1907, 0.9284, 0.8089], ["O", 0.9662, 0.2352, 0.7586], ["O", 0.3297, 0.3707, 0.9124], ["O", 0.5396, 0.8102, 0.7286], ["Y", 0.2084, 0.0344, 0.6704], ["Hf", 0.6811, 0.6081, 0.9329], ["O", 0.0059, 0.499, 0.636], ["Hf", 0.2999, 0.3192, 0.8009], ["Hf", 0.5332, 0.8419, 0.6609], ["O", 0.3236, 0.1714, 0.9628], ["Hf", 0.3998, 0.2667, 0.7259], ["Hf", 0.4524, 0.8372, 0.8339], ["O", 0.832, 0.6682, 0.634], ["Hf", 0.6583, 0.1863, 0.9405], ["Y", 0.648, 0.8541, 0.8892], ["O", 0.6672, 0.3402, 0.9651], ["O", 0.5992, 0.3279, 0.8517], ["O", 0.2324, 0.1072, 0.8941], ["O", 0.9233, 0.1725, 0.6992], ["O", 0.1586, 0.8231, 0.6359], ["O", 0.8731, 0.9658, 0.7371], ["O", 0.9913, 0.5207, 0.7942], ["O", 0.1445, 0.3253, 0.6368], ["O", 0.9199, 0.4207, 0.855], ["Hf", 0.5859, 0.6556, 0.7129], ["O", 0.1632, 0.8203, 0.9632], ["O", 0.8251, 0.6705, 0.9649], ["Y", 0.6164, 0.5665, 0.8353], ["O", 0.4727, 0.8986, 0.877], ["O", 0.9981, 0.9828, 0.6372], ["O", 0.8936, 0.4407, 0.7405], ["O", 0.0353, 0.9561, 0.7903], ["O", 0.8281, 0.1709, 0.6344], ["O", 0.2544, 0.2888, 0.7541], ["Y", 0.7588, 0.4898, 0.7749], ["Hf", 0.3471, 0.9977, 0.8866], ["O", 0.8067, 0.6097, 0.8608], ["O", 0.5252, 0.3961, 0.7971], ["O", 0.3844, 0.4141, 0.8411], ["O", 0.5826, 0.036, 0.816], ["O", 0.6314, 0.0454, 0.7545], ["O", 0.0197, 0.0265, 0.9621], ["O", 0.79, 0.2522, 0.9012], ["O", 0.734, 0.6216, 0.6911], ["O", 0.2264, 0.7301, 0.8313], ["O", 0.5056, 0.9949, 0.6339], ["Hf", 0.1589, 0.6732, 0.6654], ["O", 0.9329, 0.7162, 0.7481], ["Hf", 0.313, 0.4378, 0.6692], ["Hf", 0.7751, 0.1365, 0.7902], ["Hf", 0.9576, 0.3085, 0.6649], ["O", 0.1562, 0.1754, 0.8314], ["O", 0.3235, 0.6682, 0.9657], ["O", 0.4319, 0.6533, 0.6817], ["O", 0.2137, 0.5807, 0.9128], ["Hf", 0.7217, 0.0131, 0.7191], ["O", 0.3552, 0.0191, 0.8414], ["Hf", 0.1768, 0.1717, 0.9352], ["O", 0.6726, 0.8285, 0.6336], ["O", 0.1476, 0.4786, 0.6808], ["O", 0.6612, 0.3341, 0.6326]]}, "structure_after_r2scan": {"lattice_angstrom": [[9.228, 5.328, 0.0], [-9.228, 5.328, 0.0], [0.0, 0.0, 45.726]], "sites_fractional": [["Si", 0.9986, 0.4978, 0.5998], ["Si", 0.164, 0.8304, 0.5999], ["Si", 0.0004, 0.9964, 0.6007], ["Si", 0.1617, 0.3294, 0.6002], ["Si", 0.3323, 0.6689, 0.5991], ["Si", 0.3377, 0.1657, 0.5995], ["Si", 0.4922, 0.4946, 0.6007], ["Si", 0.668, 0.83, 0.5975], ["Si", 0.4995, 0.9982, 0.598], ["Si", 0.6653, 0.3344, 0.5978], ["Si", 0.8318, 0.6633, 0.5988], ["Si", 0.83, 0.1649, 0.5988], ["C", 0.1647, 0.6651, 0.5859], ["C", 0.3317, 0.9962, 0.5856], ["C", 0.1671, 0.1649, 0.5871], ["C", 0.3283, 0.4988, 0.5865], ["C", 0.5009, 0.8321, 0.5853], ["C", 0.4985, 0.3338, 0.5851], ["C", 0.6626, 0.6609, 0.5858], ["C", 0.8347, 0.9994, 0.5861], ["C", 0.6647, 0.1653, 0.5849], ["C", 0.8343, 0.499, 0.5854], ["C", 0.9993, 0.8317, 0.5857], ["C", 0.9976, 0.3311, 0.5858], ["Si", 0.166, 0.6662, 0.5444], ["Si", 0.3327, 0.9991, 0.5443], ["Si", 0.1666, 0.1662, 0.545], ["Si", 0.3321, 0.4996, 0.5448], ["Si", 0.5, 0.8329, 0.544], ["Si", 0.4995, 0.3338, 0.5442], ["Si", 0.6654, 0.6648, 0.5444], ["Si", 0.8342, 0.0001, 0.5444], ["Si", 0.6663, 0.1663, 0.544], ["Si", 0.8339, 0.5, 0.5442], ["Si", 0.0002, 0.8333, 0.5445], ["Si", 0.9997, 0.3331, 0.5444], ["C", 0.1667, 0.5, 0.5306], ["C", 0.3333, 0.8333, 0.5306], ["C", 0.1667, 1.0, 0.5306], ["C", 0.3333, 0.3333, 0.5306], ["C", 0.5, 0.6667, 0.5306], ["C", 0.5, 0.1667, 0.5306], ["C", 0.6667, 0.5, 0.5306], ["C", 0.8333, 0.8333, 0.5306], ["C", 0.6667, 1.0, 0.5306], ["C", 0.8333, 0.3333, 0.5306], ["C", 0.0, 0.6667, 0.5306], ["C", 0.0, 0.1667, 0.5306], ["Si", 0.1667, 0.5, 0.4892], ["Si", 0.3333, 0.8333, 0.4892], ["Si", 0.1667, 1.0, 0.4892], ["Si", 0.3333, 0.3333, 0.4892], ["Si", 0.5, 0.6667, 0.4892], ["Si", 0.5, 0.1667, 0.4892], ["Si", 0.6667, 0.5, 0.4892], ["Si", 0.8333, 0.8333, 0.4892], ["Si", 0.6667, 1.0, 0.4892], ["Si", 0.8333, 0.3333, 0.4892], ["Si", 0.0, 0.6667, 0.4892], ["Si", 0.0, 0.1667, 0.4892], ["C", 0.1667, 0.6667, 0.4754], ["C", 0.3333, 0.0, 0.4754], ["C", 0.1667, 0.1667, 0.4754], ["C", 0.3333, 0.5, 0.4754], ["C", 0.5, 0.8333, 0.4754], ["C", 0.5, 0.3333, 0.4754], ["C", 0.6667, 0.6667, 0.4754], ["C", 0.8333, 0.0, 0.4754], ["C", 0.6667, 0.1667, 0.4754], ["C", 0.8333, 0.5, 0.4754], ["C", 0.0, 0.8333, 0.4754], ["C", 0.0, 0.3333, 0.4754], ["Si", 0.1667, 0.6667, 0.4341], ["Si", 0.3333, 0.0, 0.4341], ["Si", 0.1667, 0.1667, 0.4341], ["Si", 0.3333, 0.5, 0.4341], ["Si", 0.5, 0.8333, 0.4341], ["Si", 0.5, 0.3333, 0.4341], ["Si", 0.6667, 0.6667, 0.4341], ["Si", 0.8333, 0.0, 0.4341], ["Si", 0.6667, 0.1667, 0.4341], ["Si", 0.8333, 0.5, 0.4341], ["Si", 0.0, 0.8333, 0.4341], ["Si", 0.0, 0.3333, 0.4341], ["C", 1.0, 0.5, 0.4205], ["C", 0.1667, 0.8333, 0.4205], ["C", 0.0, 0.0, 0.4205], ["C", 0.1667, 0.3333, 0.4205], ["C", 0.3333, 0.6667, 0.4205], ["C", 0.3333, 0.1667, 0.4205], ["C", 0.5, 0.5, 0.4205], ["C", 0.6667, 0.8333, 0.4205], ["C", 0.5, 1.0, 0.4205], ["C", 0.6667, 0.3333, 0.4205], ["C", 0.8333, 0.6667, 0.4205], ["C", 0.8333, 0.1667, 0.4205], ["Si", 1.0, 0.5, 0.3791], ["Si", 0.1667, 0.8333, 0.3791], ["Si", 0.0, 0.0, 0.3791], ["Si", 0.1667, 0.3333, 0.3791], ["Si", 0.3333, 0.6667, 0.3791], ["Si", 0.3333, 0.1667, 0.3791], ["Si", 0.5, 0.5, 0.3791], ["Si", 0.6667, 0.8333, 0.3791], ["Si", 0.5, 1.0, 0.3791], ["Si", 0.6667, 0.3333, 0.3791], ["Si", 0.8333, 0.6667, 0.3791], ["Si", 0.8333, 0.1667, 0.3791], ["C", 0.1667, 0.6667, 0.3653], ["C", 0.3333, 0.0, 0.3653], ["C", 0.1667, 0.1667, 0.3653], ["C", 0.3333, 0.5, 0.3653], ["C", 0.5, 0.8333, 0.3653], ["C", 0.5, 0.3333, 0.3653], ["C", 0.6667, 0.6667, 0.3653], ["C", 0.8333, 0.0, 0.3653], ["C", 0.6667, 0.1667, 0.3653], ["C", 0.8333, 0.5, 0.3653], ["C", 0.0, 0.8333, 0.3653], ["C", 0.0, 0.3333, 0.3653], ["H", 0.1667, 0.6667, 0.3419], ["H", 0.3333, 0.0, 0.3419], ["H", 0.1667, 0.1667, 0.3419], ["H", 0.3333, 0.5, 0.3419], ["H", 0.5, 0.8333, 0.3419], ["H", 0.5, 0.3333, 0.3419], ["H", 0.6667, 0.6667, 0.3419], ["H", 0.8333, 0.0, 0.3419], ["H", 0.6667, 0.1667, 0.3419], ["H", 0.8333, 0.5, 0.3419], ["H", 0.0, 0.8333, 0.3419], ["H", 0.0, 0.3333, 0.3419], ["Si", 0.0001, 0.5008, 0.9996], ["Si", 0.168, 0.8321, 0.9985], ["Si", 0.0057, 0.0036, 0.9979], ["Si", 0.1696, 0.334, 0.9989], ["Si", 0.3293, 0.6659, 0.0007], ["Si", 0.3341, 0.1672, 0.9988], ["Si", 0.5003, 0.501, 0.0006], ["Si", 0.6674, 0.8345, 0.0074], ["Si", 0.5039, 0.0055, 0.9992], ["Si", 0.6679, 0.337, 0.0013], ["Si", 0.837, 0.6691, 0.0003], ["Si", 0.8312, 0.1698, 0.9979], ["C", 0.1659, 0.667, 0.0144], ["C", 0.3345, 0.0004, 0.0126], ["C", 0.1681, 0.1682, 0.0135], ["C", 0.3339, 0.501, 0.0137], ["C", 0.4996, 0.8346, 0.0133], ["C", 0.4994, 0.3346, 0.0138], ["C", 0.6681, 0.6675, 0.0144], ["C", 0.8359, 0.0027, 0.012], ["C", 0.6683, 0.1694, 0.0144], ["C", 0.8351, 0.5027, 0.0142], ["C", 0.0027, 0.8367, 0.0127], ["C", 0.0012, 0.3328, 0.0123], ["Si", 0.1659, 0.6663, 0.055], ["Si", 0.3334, 0.0004, 0.0542], ["Si", 0.1671, 0.1667, 0.0545], ["Si", 0.3324, 0.4991, 0.0549], ["Si", 0.4991, 0.8335, 0.0556], ["Si", 0.499, 0.3328, 0.0549], ["Si", 0.6668, 0.6661, 0.056], ["Si", 0.8347, 0.0012, 0.0551], ["Si", 0.667, 0.1676, 0.055], ["Si", 0.8343, 0.5006, 0.055], ["Si", 0.0014, 0.8343, 0.0543], ["Si", 0.0001, 0.3332, 0.0542], ["C", 0.1667, 0.5, 0.0687], ["C", 0.3333, 0.8333, 0.0687], ["C", 0.1667, 1.0, 0.0687], ["C", 0.3333, 0.3333, 0.0687], ["C", 0.5, 0.6667, 0.0687], ["C", 0.5, 0.1667, 0.0687], ["C", 0.6667, 0.5, 0.0687], ["C", 0.8333, 0.8333, 0.0687], ["C", 0.6667, 1.0, 0.0687], ["C", 0.8333, 0.3333, 0.0687], ["C", 0.0, 0.6667, 0.0687], ["C", 0.0, 0.1667, 0.0687], ["Si", 0.1667, 0.5, 0.1101], ["Si", 0.3333, 0.8333, 0.1101], ["Si", 0.1667, 1.0, 0.1101], ["Si", 0.3333, 0.3333, 0.1101], ["Si", 0.5, 0.6667, 0.1101], ["Si", 0.5, 0.1667, 0.1101], ["Si", 0.6667, 0.5, 0.1101], ["Si", 0.8333, 0.8333, 0.1101], ["Si", 0.6667, 1.0, 0.1101], ["Si", 0.8333, 0.3333, 0.1101], ["Si", 0.0, 0.6667, 0.1101], ["Si", 0.0, 0.1667, 0.1101], ["C", 0.1667, 0.6667, 0.1239], ["C", 0.3333, 0.0, 0.1239], ["C", 0.1667, 0.1667, 0.1239], ["C", 0.3333, 0.5, 0.1239], ["C", 0.5, 0.8333, 0.1239], ["C", 0.5, 0.3333, 0.1239], ["C", 0.6667, 0.6667, 0.1239], ["C", 0.8333, 0.0, 0.1239], ["C", 0.6667, 0.1667, 0.1239], ["C", 0.8333, 0.5, 0.1239], ["C", 0.0, 0.8333, 0.1239], ["C", 0.0, 0.3333, 0.1239], ["Si", 0.1667, 0.6667, 0.1652], ["Si", 0.3333, 0.0, 0.1652], ["Si", 0.1667, 0.1667, 0.1652], ["Si", 0.3333, 0.5, 0.1652], ["Si", 0.5, 0.8333, 0.1652], ["Si", 0.5, 0.3333, 0.1652], ["Si", 0.6667, 0.6667, 0.1652], ["Si", 0.8333, 0.0, 0.1652], ["Si", 0.6667, 0.1667, 0.1652], ["Si", 0.8333, 0.5, 0.1652], ["Si", 0.0, 0.8333, 0.1652], ["Si", 0.0, 0.3333, 0.1652], ["C", 1.0, 0.5, 0.1788], ["C", 0.1667, 0.8333, 0.1788], ["C", 0.0, 0.0, 0.1788], ["C", 0.1667, 0.3333, 0.1788], ["C", 0.3333, 0.6667, 0.1788], ["C", 0.3333, 0.1667, 0.1788], ["C", 0.5, 0.5, 0.1788], ["C", 0.6667, 0.8333, 0.1788], ["C", 0.5, 1.0, 0.1788], ["C", 0.6667, 0.3333, 0.1788], ["C", 0.8333, 0.6667, 0.1788], ["C", 0.8333, 0.1667, 0.1788], ["Si", 1.0, 0.5, 0.2203], ["Si", 0.1667, 0.8333, 0.2203], ["Si", 0.0, 0.0, 0.2203], ["Si", 0.1667, 0.3333, 0.2203], ["Si", 0.3333, 0.6667, 0.2203], ["Si", 0.3333, 0.1667, 0.2203], ["Si", 0.5, 0.5, 0.2203], ["Si", 0.6667, 0.8333, 0.2203], ["Si", 0.5, 1.0, 0.2203], ["Si", 0.6667, 0.3333, 0.2203], ["Si", 0.8333, 0.6667, 0.2203], ["Si", 0.8333, 0.1667, 0.2203], ["C", 0.1667, 0.6667, 0.234], ["C", 0.3333, 0.0, 0.234], ["C", 0.1667, 0.1667, 0.234], ["C", 0.3333, 0.5, 0.234], ["C", 0.5, 0.8333, 0.234], ["C", 0.5, 0.3333, 0.234], ["C", 0.6667, 0.6667, 0.234], ["C", 0.8333, 0.0, 0.234], ["C", 0.6667, 0.1667, 0.234], ["C", 0.8333, 0.5, 0.234], ["C", 0.0, 0.8333, 0.234], ["C", 0.0, 0.3333, 0.234], ["H", 0.1667, 0.6667, 0.2574], ["H", 0.3333, 0.0, 0.2574], ["H", 0.1667, 0.1667, 0.2574], ["H", 0.3333, 0.5, 0.2574], ["H", 0.5, 0.8333, 0.2574], ["H", 0.5, 0.3333, 0.2574], ["H", 0.6667, 0.6667, 0.2574], ["H", 0.8333, 0.0, 0.2574], ["H", 0.6667, 0.1667, 0.2574], ["H", 0.8333, 0.5, 0.2574], ["H", 0.0, 0.8333, 0.2574], ["H", 0.0, 0.3333, 0.2574], ["O", 0.1913, 0.3392, 0.9625], ["Hf", 0.1138, 0.6536, 0.9343], ["O", 0.6227, 0.3732, 0.7339], ["O", 0.7904, 0.3259, 0.6815], ["O", 0.4623, 0.4805, 0.6361], ["O", 0.7909, 0.6542, 0.8019], ["O", 0.6157, 0.0291, 0.6857], ["O", 0.51, 0.518, 0.9649], ["O", 0.5712, 0.7323, 0.848], ["O", 0.1935, 0.4215, 0.7984], ["O", 0.0126, 0.6316, 0.6946], ["O", 0.2394, 0.8482, 0.7662], ["Hf", 0.9333, 0.2243, 0.873], ["Hf", 0.342, 0.5289, 0.936], ["O", 0.1656, 0.8175, 0.9015], ["O", 0.5408, 0.659, 0.9187], ["O", 0.0572, 0.1916, 0.9012], ["O", 0.9211, 0.1843, 0.8255], ["Hf", 0.5888, 0.1795, 0.662], ["Hf", 0.1037, 0.496, 0.8297], ["O", 0.2431, 0.6046, 0.7434], ["Hf", 0.074, 0.4387, 0.762], ["O", 0.7917, 0.9325, 0.7975], ["Hf", 0.8312, 0.7986, 0.7703], ["O", 0.5219, 0.0146, 0.9642], ["O", 0.4439, 0.4434, 0.7046], ["Hf", 0.2521, 0.2798, 0.8731], ["Hf", 0.8123, 0.4855, 0.708], ["Hf", 0.8492, 0.8073, 0.6634], ["O", 0.2102, 0.2292, 0.6917], ["O", 0.9334, 0.5799, 0.9075], ["O", 0.7155, 0.2702, 0.7954], ["Hf", 0.0719, 0.1387, 0.7286], ["O", 0.7127, 0.8521, 0.687], ["O", 0.3392, 0.693, 0.6355], ["O", 0.4457, 0.747, 0.7933], ["O", 0.2065, 0.0402, 0.7272], ["O", 0.0008, 0.5041, 0.9643], ["O", 0.6443, 0.6482, 0.7528], ["Hf", 0.954, 0.0004, 0.8282], ["O", 0.642, 0.415, 0.9127], ["O", 0.5025, 0.1085, 0.911], ["O", 0.1423, 0.3811, 0.861], ["O", 0.0131, 0.8791, 0.6912], ["Hf", 0.1155, 0.8186, 0.7245], ["O", 0.2702, 0.8439, 0.6922], ["O", 0.355, 0.1606, 0.6346], ["O", 0.3313, 0.1137, 0.7956], ["O", 0.8151, 0.772, 0.9075], ["O", 0.8505, 0.9984, 0.866], ["Hf", 0.7656, 0.4073, 0.8811], ["Hf", 0.3982, 0.7933, 0.757], ["O", 0.8154, 0.1668, 0.9627], ["Hf", 0.5279, 0.187, 0.8177], ["O", 0.0409, 0.8705, 0.8452], ["O", 0.4454, 0.1739, 0.6898], ["Hf", 0.9616, 0.7573, 0.8839], ["Hf", 0.1907, 0.9057, 0.8085], ["O", 0.9671, 0.2148, 0.7592], ["O", 0.3326, 0.3639, 0.9125], ["O", 0.5456, 0.8112, 0.7274], ["Y", 0.2162, 0.032, 0.6691], ["Hf", 0.6792, 0.5881, 0.9336], ["O", 0.0091, 0.4983, 0.6361], ["Hf", 0.3028, 0.3009, 0.8008], ["Hf", 0.5375, 0.8421, 0.6617], ["O", 0.3264, 0.1685, 0.9633], ["Hf", 0.408, 0.2646, 0.7249], ["Hf", 0.4538, 0.8257, 0.8344], ["O", 0.8327, 0.6659, 0.6341], ["Hf", 0.6596, 0.1893, 0.9403], ["Y", 0.6503, 0.8409, 0.8896], ["O", 0.6665, 0.3403, 0.9659], ["O", 0.5969, 0.3083, 0.8524], ["O", 0.2395, 0.0998, 0.8945], ["O", 0.9322, 0.1689, 0.699], ["O", 0.1627, 0.8234, 0.6363], ["O", 0.8786, 0.954, 0.7367], ["O", 0.9957, 0.5034, 0.794], ["O", 0.1466, 0.3234, 0.6367], ["O", 0.9223, 0.407, 0.8546], ["Hf", 0.5904, 0.6529, 0.7124], ["O", 0.1637, 0.8167, 0.9633], ["O", 0.8235, 0.6674, 0.9652], ["Y", 0.6172, 0.5565, 0.8339], ["O", 0.4689, 0.8784, 0.8778], ["O", 0.999, 0.982, 0.637], ["O", 0.9042, 0.4325, 0.74], ["O", 0.0364, 0.9355, 0.7904], ["O", 0.8266, 0.1709, 0.6348], ["O", 0.2582, 0.2775, 0.7539], ["Y", 0.7687, 0.4726, 0.7755], ["Hf", 0.348, 0.9843, 0.8863], ["O", 0.8, 0.5959, 0.8614], ["O", 0.5274, 0.3775, 0.7973], ["O", 0.3876, 0.401, 0.8409], ["O", 0.592, 0.0254, 0.8183], ["O", 0.644, 0.0429, 0.7552], ["O", 0.0196, 0.0238, 0.9624], ["O", 0.7909, 0.2385, 0.9006], ["O", 0.7428, 0.6236, 0.6917], ["O", 0.2258, 0.7152, 0.8306], ["O", 0.5089, 0.9961, 0.6347], ["Hf", 0.1641, 0.6692, 0.6647], ["O", 0.9254, 0.6978, 0.7457], ["Hf", 0.3185, 0.4352, 0.6687], ["Hf", 0.7761, 0.1184, 0.7913], ["Hf", 0.9639, 0.3052, 0.6649], ["O", 0.1611, 0.1597, 0.8318], ["O", 0.3215, 0.6631, 0.9653], ["O", 0.4373, 0.6501, 0.6814], ["O", 0.2164, 0.5722, 0.9127], ["Hf", 0.7308, 0.0114, 0.7199], ["O", 0.3582, 0.9983, 0.8409], ["Hf", 0.1791, 0.1644, 0.9356], ["O", 0.6734, 0.8278, 0.6337], ["O", 0.1532, 0.4762, 0.6805], ["O", 0.6623, 0.3325, 0.6329]]}, "definitions": "The barrier for holes is the channel's valence edge less the insulator's, and that for electrons is the insulator's conduction edge less the channel's. By our own rule, the glass's valence edge passes over one filled level for every 20 anions, which in oxides usually puts it 0.2 to 0.7 eV under the highest, and with nitrogen can put it further. Its conduction edge passes over up to as many empty levels that are spread over fewer than ten atoms.", "run_times": ["r²SCAN and HSE06 on the channel's crystal (8 atoms): 8 s on 16 vCPUs (Intel Xeon).", "melt, quench and vibrations of the glass with PET-MAD, 6 runs (106 atoms): 2,317 to 2,906 s each on 4 vCPUs (AMD EPYC).", "r²SCAN relaxation of the glass in the DFT code, 6 runs (106 atoms): 122 to 735 s each on 16 vCPUs (AMD EPYC, Intel Xeon).", "levels of the glass in the DFT code, once with HSE06 and twice with dielectric-dependent PBE0, 6 runs (106 atoms): 489 to 1,132 s each on 16 vCPUs (AMD EPYC, Intel Xeon).", "melt and quench of the insulator on the channel with PET-MAD, 10 runs (286 atoms): 1,287 to 5,938 s each on 16 vCPUs (AMD EPYC).", "r²SCAN relaxation of the stack in the DFT code, 10 runs (382 atoms): 294 to 981 s each on 16 vCPUs (AMD EPYC, Intel Xeon)."]}